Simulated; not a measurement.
{"formula": "BaSr3Ti4O12", "space_group": "P4/mmm", "property": "Seebeck coefficient against doping and temperature", "of": {"carriers": "holes"}, "method": {"name": "Boltzmann equation at a constant relaxation time, on r²SCAN's bands with spin–orbit coupling", "program": "The DFT code and BoltzTraP2 26.3.1", "known_error": "In our only tests with gaps over 1 eV in r²SCAN, on three oxides and TiCoSb, whose gaps reach 2.2 eV, it fell short of all 14 measured coefficients, typically by a third. Our checks add no k-points between the lines that a note describes, so a value can occasionally be off by several times what they show, above all where many bands cross near an edge, as in a supercell."}, "notes": ["Each mass is that of one parabolic band with as many holes and the same conductivity or Seebeck coefficient.", "The values without an axis are for grains of all orientations side by side.", "While one sign of carrier conducts, the coefficient depends on how the relaxation time changes with energy, and not on its length. The second set of values has scattering in proportion to the density of states, which in doped crystals missed measurements by more, nearly always falling short, and sometimes had the wrong sign.", "Doping only moves the Fermi level in the static crystal's bands, which is crude at 10²¹ per cm³. Phonon drag and polarons are left out, and whether the crystal can be so doped or so heated isn't calculated.", "The remaining notes are on the crystal's structure and ground state.", "The gap in r²SCAN is typically 20 to 30% too narrow, by our tests."], "caution": "Some of these results are doubtful; see the notes after them.", "values": {"net_doping_per_cm3": [1e+18, 1e+19, 1e+20, 1e+21], "seebeck_coefficient_microvolt_per_K": {"300 K": [715, 517, 322, 145], "600 K": [801, 602, 404, 212], "900 K": [846, 648, 450, 254]}, "seebeck_coefficient_with_scattering_by_density_of_states_microvolt_per_K": {"300 K": [646, 449, 258, 108], "600 K": [762, 563, 367, 186], "900 K": [818, 619, 422, 231]}, "seebeck_coefficient_by_axis_microvolt_per_K": {"a": {"300 K": [717, 519, 324, 150], "600 K": [806, 608, 410, 216], "900 K": [848, 650, 452, 255]}, "c": {"300 K": [712, 513, 316, 130], "600 K": [786, 587, 389, 196], "900 K": [841, 642, 444, 252]}}, "conductivity_over_relaxation_time_1e18_per_ohm_m_s": {"300 K": [0.014, 0.14, 1.4, 13], "600 K": [0.013, 0.13, 1.3, 13], "900 K": [0.012, 0.12, 1.2, 12]}, "conductivity_over_relaxation_time_by_axis_1e18_per_ohm_m_s": {"a": {"300 K": [0.015, 0.15, 1.5, 14], "600 K": [0.014, 0.14, 1.4, 14], "900 K": [0.014, 0.14, 1.4, 14]}, "c": {"300 K": [0.012, 0.12, 1.2, 11], "600 K": [0.01, 0.099, 0.99, 9.3], "900 K": [0.0091, 0.091, 0.91, 8.8]}}, "fermi_level_below_the_valence_band_top_eV": {"300 K": [-0.14, -0.08, -0.02, 0.06], "600 K": [-0.35, -0.23, -0.11, 0.03], "900 K": [-0.57, -0.39, -0.21, -0.02]}, "conductivity_mass_in_electron_masses": {"300 K": [2.0, 2.0, 2.1, 2.1], "600 K": [2.2, 2.2, 2.2, 2.2], "900 K": [2.3, 2.3, 2.3, 2.3]}, "seebeck_mass_in_electron_masses": {"300 K": [5.6, 5.6, 5.6, 5.8], "600 K": [5.4, 5.4, 5.4, 5.3], "900 K": [5.1, 5.1, 5.1, 5.1]}, "highest_power_factor_over_relaxation_time_1e10_W_per_m_K2_s": {"300 K": 28, "600 K": 56, "900 K": 79}, "doping_at_that_power_factor_per_cm3": {"300 K": 1e+21, "600 K": 1e+21, "900 K": 1e+21}, "seebeck_coefficient_at_that_power_factor_microvolt_per_K": {"300 K": 145, "600 K": 212, "900 K": 254}, "gap_of_these_bands_eV": 2.21}, "structure": {"cell": {"a": 3.929, "c": 15.716}, "sites": [["Ba", "1a", 0, 0, 0], ["Sr", "1b", 0, 0, 0.5], ["Sr", "2g", 0, 0, 0.2524], ["Ti", "2h", 0.5, 0.5, 0.1288], ["Ti", "2h", 0.5, 0.5, 0.3762], ["O", "1c", 0.5, 0.5, 0], ["O", "1d", 0.5, 0.5, 0.5], ["O", "2h", 0.5, 0.5, 0.2522], ["O", "4i", 0, 0.5, 0.1305], ["O", "4i", 0, 0.5, 0.3762]], "relaxed_in": "r²SCAN", "starting_structure": "a calculated one from the Materials Project"}, "ground_state": {"method": "r²SCAN", "program": "dft", "energy_above_hull_meV_per_atom": 4, "magnetic_order": "none"}, "notes_on_the_results": {"notes": ["The bands have a gap of 2.21 eV, against a gap of 2.22 eV without spin–orbit coupling.", "The sums count the calculated bands' states within 1.2 eV of the band edges, with BoltzTraP2's limit on the Fermi function's argument (fd._FD_XMAX) set to 60. For the second set, our script finds the mean squared velocity at each energy in bins of 0.005 meV, on up to eight randomly shifted k-meshes.", "BoltzTraP2 interpolated the bands from 891 k-points that symmetry leaves distinct, and misses further points near the edges by about 1 meV. The crystal's lattice planes lie up to 15.7 Å apart, so each k-point near a band edge was put on a line of 16 across the zone, at right angles to those planes. As a check, the sums were repeated with lines of half as many, and with a Fourier series that is smoother from one line to the next, each time with other random shifts. That changes the given tables of Seebeck coefficients and conductivities by 2% or less, with a coefficient's size taken as at least 86 μV/K and at most 500.", "The highest power factor is sought among the dopings of 10¹⁷ to 10²¹ per cm³ that give the coefficient the carriers' own sign, and leave the Fermi level within 0.5 eV of the gap. At 300, 600 and 900 K it is still rising at one of those limits."]}, "run_times": {"this_property": ["r²SCAN+SOC single point with band energies, 6 runs (20 atoms, 32 k-points): from 20 s (bands at 30 k-points) to 3.7 min (bands at 221 k-points) on 16 vCPUs, summing to 10 min.", "BoltzTraP2, band interpolation and Boltzmann transport, 3 runs (20 atoms, 22 bands): from 25 s (472 irreducible k-points) to 42 s (891 irreducible k-points) on 4 vCPUs (Intel Xeon), summing to 1.7 min.", "Together these used 2.9 vCPU-hours."]}}